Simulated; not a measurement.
{"series": "Kinks in the step along [1-11] on W(110)", "what_changes": "the kinks' spacing", "about": "These values are gathered from the members' own records, and the series may have further members that aren't given here. A pair of members is compared in the methods that have both. The methods disagree on it if two put it in opposite orders, each by more than any stated margin, and it's otherwise too close to tell if one is within that margin. Signs are counted likewise. A percentage is null where the mean size is within the margin. Agreement between methods doesn't show that they're right.", "quantities": [{"quantity": "the kink's energy, in meV", "methods_and_checks": ["Single points in VASP on PBEsol's structures, each stretched to the method's own bulk lattice, at 0 K and with no reconstruction. The slabs are about 12.5 Å thick, with 0.3 eV of smearing. The method missed our check against ten measured kink energies: r²SCAN+rVV10 was within about 35% on Cu, Ag and Ni, up to 53% high on Pt, and far off on Pb. It was far off on TiN too, in a comparison that isn't like for like."], "members": [{"member": "8.2 Å", "r²SCAN+rVV10": 471.0, "PBEsol": 454.0, "RPBE": 412.0, "LDA": 456.0}, {"member": "10.9 Å", "r²SCAN+rVV10": 478.0, "PBEsol": 459.0, "RPBE": 416.0, "LDA": 462.0}], "agreement": {"margin": 15.0, "all methods": {"on_each_member's_sign": {"agree": 2, "disagree": 0}, "on_each_pair's_order": {"agree": 0, "disagree": 0, "too_close_to_tell": 1}}, "PBEsol against r²SCAN+rVV10": {"on_each_member's_sign": {"agree": 2, "disagree": 0}, "on_each_pair's_order": {"agree": 0, "disagree": 0, "too_close_to_tell": 1}, "mean_difference": -18.0, "mean_absolute_difference_as_percent_of_the_mean_size": 3.8, "mean_absolute_difference_in_changes_between_members_as_percent_of_their_mean_size": null}, "RPBE against r²SCAN+rVV10": {"on_each_member's_sign": {"agree": 2, "disagree": 0}, "on_each_pair's_order": {"agree": 0, "disagree": 0, "too_close_to_tell": 1}, "mean_difference": -60.5, "mean_absolute_difference_as_percent_of_the_mean_size": 12.8, "mean_absolute_difference_in_changes_between_members_as_percent_of_their_mean_size": null}, "LDA against r²SCAN+rVV10": {"on_each_member's_sign": {"agree": 2, "disagree": 0}, "on_each_pair's_order": {"agree": 0, "disagree": 0, "too_close_to_tell": 1}, "mean_difference": -15.5, "mean_absolute_difference_as_percent_of_the_mean_size": 3.3, "mean_absolute_difference_in_changes_between_members_as_percent_of_their_mean_size": null}}}]}